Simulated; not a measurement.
{"subject": "Diffusion of one Mn adatom on Mo(110)", "series": ["Adatoms on Mo(110), in which the adatom changes", "Mn adatoms on metals' bcc (110) faces, in which the substrate's metal changes"], "substrate": "The cell has Mo₆₄ and one adatom, in 10.89 × 10.89 Å at 109°, and is 22.2 Å high. It was cut from the bcc crystal (a = 3.143 Å in r²SCAN+rVV10), with close-packed rows along x, and its lowest 32 atoms are held. The clean slab was relaxed in each semilocal method, also from one random shake, which found nothing lower by over 0.02 eV. No other reconstruction was tried, whatever the real face does.", "method": {"r²SCAN+rVV10": "Plane-wave PAW in the DFT code, with a cutoff of 510 eV (the middle of a smooth one), 3 × 3 k-points centred on Γ, Gaussian smearing of 0.15 eV extrapolated to zero, and a dipole correction. Spin is collinear, with a free moment. Each site and saddle is converged to 0.03 eV/Å on DFT's own forces, and each saddle's DFT curvature along its path is negative or nearly zero, unless a doubt says otherwise. Forces had an SCF tolerance of 1e-6 eV an atom, which is looser than the default. Each energy had the default, and the program's search for lower electronic states.", "PBEsol": "Converged in the same way at its own lattice constant (-0.4%), with a cutoff of 420 eV. Its points began at r²SCAN+rVV10's, and it had no search of its own for other sites or paths.", "RPBE": "Converged in the same way at its own lattice constant (+1.0%), with a cutoff of 420 eV. Its points began at r²SCAN+rVV10's, and it had no search of its own for other sites or paths.", "search": "The learned potential PET-OMat-S v1.0.0, corrected to this case's 20 r²SCAN+rVV10 points, proposed the structures. From 6 unlike places it found 1 site and traced 2 paths between sites, and 6 exchanges with one surface atom, of which DFT followed the lowest if it came within about 0.6 eV of the hops. Every energy here is DFT's, but which sites a saddle joins, and the stability of each point in other directions, rest on that corrected potential. An exchange that DFT didn't follow can still end far below the adatom's lowest site.", "left_out": "The energies have no zero-point or thermal part, and no spin–orbit coupling. The cell is neutral, and the surface has no defects but those named."}, "known_errors": ["Against 87 measured barriers on flat faces, mostly of metals, r²SCAN+rVV10's median error is 26% (0.08 eV), more often too high than too low, which misses our mark of 20%. Between cases that share an adatom or a substrate and differ by over 0.1 eV, it has the right order in 169 of 186 pairs, with a mean error of 47% of the mean difference. The measurements have errors too, and those of different laboratories sometimes differ severalfold. On the 67 that all three have, the median errors are 25% in r²SCAN+rVV10, 26% in PBEsol and 19% in RPBE.", "Against 26 measured adsorption energies of metal atoms, nearly all on metals, r²SCAN+rVV10's median error is 26% (0.53 eV; always guessing the measured median gives 15%), and it binds too strongly in 21. That misses our mark of 10%.", "A harder search from other starts, begun on another potential, was made for 24 random cases of this sort. It changed none of 31 barriers by over 0.03 eV, and 2 more had a value in only one of the searches. Rearranged structures are only met by chance, and it met one over 0.1 eV below the usual search's lowest in 1 of those cases. In one its lowest site was 1.6 eV (20%) higher.", "In 15 random cases on flat metals, two more layers with a finer k-mesh and more vacuum changed barriers by a mean of 0.01 eV (2% of their mean size) and at most 0.03 eV, and adsorption energies by a mean of 0.04 eV (1% or less of their mean size) and at most 0.14 eV. In 1 case the larger cell gave no barrier. In one more the two cells' lowest sites were unlike structures, 2.8 eV apart.", "In 11 random cases on flat metals, a wider cell changed barriers by a mean of 0.01 eV (3% of their mean size) and at most 0.07 eV, and adsorption energies by a mean of 0.04 eV (1% of their mean size) and at most 0.11 eV. In one more the two cells' lowest sites were unlike structures, 1.1 eV apart."], "meanings": "An adsorption energy is from the clean slab and the free atom, and is negative where the atom binds. A barrier for hopping is the highest saddle on the lowest route that was found from the adatom's lowest site to a copy of it, less that site's energy. A structure counts as rearranged, and not as a site, if an atom of the slab has left its place, or if the adatom lies over 2 Å below where it would touch the slab from above (by covalent radii).", "energies_eV": {"barrier for hopping, in the easiest direction": {"r²SCAN+rVV10": 0.27, "PBEsol": 0.31, "RPBE": 0.256}, "adsorption energy": {"r²SCAN+rVV10": -3.312, "PBEsol": -3.694, "RPBE": -2.84}}, "agreement_between_methods": ["The barrier for hopping spans 0.054 eV among these 3 methods, or 19% of their mean size.", "The adsorption energy spans 0.854 eV among these 3 methods, or 26% of their mean size.", "They agree on the sign of each energy that more than one of them gives."], "rates_per_second": {"about": "At 25, 100, 250 and 400 °C, for crossing one copy of that saddle from the site that its barrier counts from, by transition-state theory with no tunnelling or recrossing. Every method takes r²SCAN+rVV10's prefactors, which treat the adatom alone, on a held slab, as a quantum harmonic oscillator. The prefactors haven't been checked against measurements, and an error of 0.1 eV in a barrier changes a rate 49-fold at 25 °C and 5.6-fold at 400 °C.", "hopping, in the easiest direction": {"prefactor": "2.2e12, 2.2e12, 2.2e12, 2.2e12 (from vibrations of 2.0, 3.0 and 5.3 THz at the site, and 2.8 and 5.2 THz across the saddle)", "r²SCAN+rVV10": "5.9e7, 4.9e8, 5.4e9, 2.1e10", "PBEsol": "1.2e7, 1.4e8, 2.2e9, 1.0e10", "RPBE": "1.0e8, 7.5e8, 7.4e9, 2.6e10", "fastest_over_slowest": "8.2, 5.4, 3.3, 2.5"}}, "routes_in_r²SCAN+rVV10": {"barrier for hopping, in the easiest direction": "Routes of this height span the whole plane. On the corrected potential one of them has 1 move, of 2.7 Å, and advances by (0.9, -2.6) Å."}, "sites_and_saddles_in_r²SCAN+rVV10": {"lowest site": {"place": "a long bridge (the lattice's own site)", "nearest_neighbours_A": "2 Mo at 2.61, 1 Mo at 2.98, 1 Mo at 2.99", "height_over_the_clean_slab's_outermost_atom_A": 2.06, "most_displaced_atom_of_the_slab": "Mo, by 0.05 Å", "adatom's_Bader_charge_e": 0.23, "adatom's_Hirshfeld_moment_muB": 4.39, "cell's_moment_muB": 3.56, "change_in_the_work_function_eV": -0.42, "atoms_around_the_adatom_A": "Mn 0.00 0.00 0.00; Mo -0.93 -1.30 -2.06; Mo 0.92 1.31 -2.06; Mo 1.80 -1.27 -2.01; Mo -1.80 1.28 -2.01; Mo 0.00 0.00 -4.21"}, "saddle of the hop": {"energy_over_the_lowest_site_eV": 0.27, "place": "a short bridge", "nearest_neighbours_A": "2 Mo at 2.58", "height_over_the_clean_slab's_outermost_atom_A": 2.12, "most_displaced_atom_of_the_slab": "Mo, by 0.08 Å", "adatom's_Bader_charge_e": 0.27, "adatom's_Hirshfeld_moment_muB": 4.45, "cell's_moment_muB": 3.69, "change_in_the_work_function_eV": -0.46, "adatom's_rough_share_of_the_motion_along_the_path": 0.99, "atoms_around_the_adatom_A": "Mn 0.00 0.00 0.00; Mo 1.42 0.04 -2.15; Mo -1.43 0.00 -2.14; Mo -0.44 -2.51 -2.08; Mo 0.43 2.56 -2.09; Mo 2.26 -2.53 -2.09; Mo -2.27 2.58 -2.09"}}, "clean_surface": {"work_function_eV": {"r²SCAN+rVV10": 4.75, "PBEsol": 4.72, "RPBE": 4.43}, "top_layer's_d_band_centre_from_the_Fermi_level_eV": {"r²SCAN+rVV10": {"Mo": -0.22}}}, "free_atom": {"moment_muB": {"r²SCAN+rVV10": 5.0, "PBEsol": 5.0, "RPBE": 5.0}}, "run_times": ["r²SCAN+rVV10 relaxation of a bulk metal in the DFT code (1 atoms): 9 s on 8 vCPUs (AMD EPYC).", "r²SCAN+rVV10 relaxation of a clean slab (64 atoms): 388 s on 16 vCPUs (AMD EPYC).", "search for sites and paths on the learned potential PET-OMat-S v1.0.0 (65 atoms): 116 s on 8 vCPUs (AMD EPYC).", "r²SCAN+rVV10 single points that steer the search in the DFT code, 4 runs (65 atoms): 202 to 340 s each on 16 vCPUs (AMD EPYC 9755, Intel Xeon, Intel Xeon 6975P-C).", "search for sites and paths on the learned potential PET-OMat-S v1.0.0, corrected to the DFT points so far, 3 runs (65 atoms): 133 to 196 s each on 8 vCPUs (AMD EPYC, Intel Xeon).", "r²SCAN+rVV10 points that settle a minimum, and its search for lower states, in the DFT code (65 atoms): 1,145 s on 16 vCPUs (Intel Xeon 6975P-C).", "r²SCAN+rVV10 points that settle a saddle, and its search for lower states, in the DFT code (65 atoms): 2,995 s on 16 vCPUs (Intel Xeon).", "r²SCAN+rVV10 single point of a clean slab, with the search for lower states, in the DFT code (64 atoms): 464 s on 16 vCPUs (AMD EPYC).", "r²SCAN+rVV10 states of a free atom in the DFT code (1 atoms): 39 s on 8 vCPUs (AMD EPYC).", "r²SCAN+rVV10 single points for the adatom's vibrations in the DFT code, 2 runs (65 atoms): 821 to 1,440 s each on 16 vCPUs (Intel Xeon, Intel Xeon 6975P-C).", "PBEsol relaxation of a bulk metal in the DFT code (1 atoms): 7 s on 8 vCPUs (AMD EPYC).", "PBEsol relaxation of a clean slab, 2 runs (64 atoms): 19 to 195 s each on 16 vCPUs (AMD EPYC).", "PBEsol single point of a clean slab, with the search for lower states, in the DFT code (64 atoms): 199 s on 16 vCPUs (AMD EPYC).", "PBEsol states of a free atom in the DFT code (1 atoms): 10 s on 8 vCPUs (AMD EPYC).", "PBEsol points that settle a minimum, and its search for lower states, in the DFT code (65 atoms): 578 s on 16 vCPUs (Intel Xeon 6975P-C).", "PBEsol points that settle a saddle, and its search for lower states, in the DFT code (65 atoms): 2,005 s on 16 vCPUs (Intel Xeon).", "RPBE relaxation of a bulk metal in the DFT code (1 atoms): 7 s on 8 vCPUs (AMD EPYC).", "RPBE relaxation of a clean slab, 2 runs (64 atoms): 21 to 323 s each on 16 vCPUs (AMD EPYC).", "RPBE single point of a clean slab, with the search for lower states, in the DFT code (64 atoms): 215 s on 16 vCPUs (AMD EPYC).", "RPBE states of a free atom in the DFT code (1 atoms): 13 s on 8 vCPUs (AMD EPYC).", "RPBE points that settle a minimum, and its search for lower states, in the DFT code (65 atoms): 712 s on 16 vCPUs (Intel Xeon).", "RPBE points that settle a saddle, and its search for lower states, in the DFT code (65 atoms): 533 s on 16 vCPUs (AMD EPYC)."]}